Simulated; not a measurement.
{"formula": "AsPO5", "space_group": "P2_12_12_1", "property": "thermal expansion", "method": {"name": "the quasi-harmonic approximation to first order (Grüneisen's relation), by finite displacements in r²SCAN", "program": "The DFT code for the forces and stresses, with our own scripts for the phonons and their sums", "known_error": "In our test of r²SCAN on 31 insulators without moments, mostly simple and all bonded in three dimensions, the mean coefficient near 300 K was typically 9% from the measured one, and nine in ten were within 20%, while the seven whose axes were compared, all uniaxial, were typically 1 × 10⁻⁶/K off along an axis and 4 at worst, which a crystal that expands more may exceed."}, "notes": ["The phonons are frozen waves at 2 special wavevectors, in supercells of up to 56 atoms, with the crystal pulled and pushed by up to 0.8%.", "The modes and the stiffness are kept as at 0 K, so above 300 K a real crystal's coefficient usually rises further than these do.", "The full quasi-harmonic approximation, which lets the crystal soften as it swells, tends to overshoot in insulators. Here it takes each frequency as a straight line in the strain, which raised its value by 1 to 8% in our test on seven cubic crystals.", "In our test, a finer set of wavevectors typically moved the Grüneisen parameter of a group of modes by under 0.1, but by up to 0.4, and its mean frequency by up to 6%.", "Left out are defects, melting and other changes of phase, and any anharmonicity beyond the modes' shift with strain.", "A mean coefficient is over the directions, and at one temperature unless a range is named. The bulk moduli are Reuss's bound. Those at 0 and 300 K are the static lattice's at those temperatures' volumes, so they have only the softening that comes from swelling. The modes are grouped by frequency, and their Grüneisen parameters are weighted by heat capacity. Those, the thermal pressures and any compliances are at the volume of 0 K with zero-point motion, and the mean coefficient is the thermal pressure over three times the modulus there.", "The remaining notes are on the crystal's structure and ground state.", "The gap in r²SCAN is typically 20 to 30% too narrow, by our tests."], "caution": "Some of these results are doubtful; see the notes after them.", "values": {"mean_linear_expansion_at_300_K_1e-6_per_K": 5.3, "expansion_by_axis_at_300_K_1e-6_per_K": {"a": 3.8, "b": 13.0, "c": -1.0}, "thermal_pressure_by_axis_at_300_K_MPa_per_K": {"a": 1.9, "b": 1.9, "c": 1.4}, "compliances_at_0_K_per_TPa": {"S11": 4.15, "S22": 12.7, "S33": 8.28, "S12": -1.16, "S13": -1.22, "S23": -5.77}, "mean_linear_expansion_by_temperature_1e-6_per_K": {"100 K": 1.7, "200 K": 3.8, "300 K": 5.3, "400 K": 6.2, "500 K": 6.8, "700 K": 7.5, "1000 K": 7.9, "1300 K": null}, "mean_linear_expansion_from_300_to_1000_K_1e-6_per_K": 7.1, "fully_quasi_harmonic_expansion_at_300_K_1e-6_per_K": 5.3, "mean_gruneisen_parameter_at_300_K": 0.79, "mean_frequency_by_third_of_the_modes_cm-1": {"lowest": 223, "middle": 465, "highest": 887}, "gruneisen_parameter_by_third_of_the_modes": {"lowest": 0.8, "middle": 0.8, "highest": 0.8}, "part_of_mean_expansion_by_third_of_the_modes_1e-6_per_K": {"lowest": 2.6, "middle": 1.9, "highest": 0.8}, "thermal_pressure_at_300_K_MPa_per_K": 1.8, "zero_point_swelling_percent_of_volume": 0.93, "volume_at_300_K_Å3_per_atom": 11.39, "density_at_300_K_g_per_cm3": 3.87, "static_bulk_modulus_GPa": 114, "bulk_modulus_at_0_K_GPa": 113, "bulk_modulus_at_300_K_GPa": 113, "heat_capacity_at_constant_pressure_at_300_K_J_per_K_mol_atoms": 15.5, "specific_heat_at_300_K_J_per_g_K": 0.585}, "measured": ["Measured: volume 11.14 Å³/atom (diffraction)."], "structure": {"cell": {"a": 4.548, "b": 8.183, "c": 8.471}, "sites": [["As", "4a", 0.1231, 0.1499, 0.4019], ["P", "4a", 0.1123, 0.5343, 0.7826], ["O", "4a", 0.0433, 0.5038, 0.9594], ["O", "4a", 0.0885, 0.8199, 0.0396], ["O", "4a", 0.1566, 0.596, 0.2464], ["O", "4a", 0.1631, 0.0208, 0.8221], ["O", "4a", 0.2132, 0.7121, 0.7521]], "relaxed_in": "r²SCAN", "starting_structure": "a measured one from the Crystallography Open Database"}, "ground_state": {"method": "r²SCAN", "program": "dft", "energy_above_hull_meV_per_atom": 0, "magnetic_order": "none"}, "notes_on_the_results": {"notes": ["The wavevectors were chosen by the learned potentials PET-OMAD and PET-MAD, which give 6.1 and 6.8 × 10⁻⁶/K for the mean coefficient, on structures that the potentials relaxed and DFT didn't. To judge by them, this set may miss the mean coefficient by 0.3 × 10⁻⁶/K, and an axis by 1.1. In our tests on smaller cells such a set typically missed a denser one's mean coefficient by 1%, and one time in ten by 4%, and an axis by three times as much.", "By 1300 K its length along an axis has changed by over 1.7%, beyond which this first-order theory isn't trusted. At face value, and if the crystal stays solid, its mean coefficient is 8.1 × 10⁻⁶/K at 1300 K, which isn't counted as a result.", "No mode at these wavevectors has a negative Grüneisen parameter.", "In DFT the crystal passes our test of stability at the wavevectors that give these numbers, near the volume that zero-point motion gives it. It is stable throughout the zone in the learned potentials PET-OMAD, PET-MAD and PET-OMat, on structures that the potentials relaxed and DFT didn't.", "A separate calculation of its harmonic spectrum, by frozen waves, found no imaginary mode at its own wavevectors.", "The remaining notes are on the crystal's structure and ground state.", "An estimate puts this formula's other structure higher. It rests on a stored DFT result in the DFT code's r²SCAN+rVV10, shifted by a fit to the scale of the DFT code's r²SCAN. Only the shift depends on a structure that a learned potential relaxed."]}, "run_times": {"this_property": ["The learned potential PET-OMAD, relaxation, and quasi-harmonic phonons in supercells (28-atom unit cell): 12 min on 4 vCPUs (AMD EPYC).", "The learned potential PET-MAD, relaxation, and quasi-harmonic phonons in supercells (28-atom unit cell): 19 min on 4 vCPUs (AMD EPYC).", "The learned potential PET-OMat, relaxation, and quasi-harmonic phonons in supercells (28-atom unit cell): 13 min on 4 vCPUs (AMD EPYC).", "r²SCAN single point, 58 runs (28 atoms, 72 k-points): 40 to 70 s each on 4 vCPUs, summing to 56 min.", "r²SCAN single point, 252 runs (56 atoms): from 35 s (24 k-points) to 2.0 min (36 k-points) on 16 vCPUs, summing to 4.0 h.", "Together these used 71 vCPU-hours."]}}